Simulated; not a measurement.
{"formula": "Hf2CoIrBi2", "space_group": "Pm", "property": "orbital make-up of the electronic states", "method": {"name": "r²SCAN, with Löwdin's projections of the states", "program": "our DFT code", "known_error": "In our tests on 61 crystals, our DFT code and VASP agreed within 0.05 eV on a centre and 1 point on a share nine times in ten, but another choice of orbitals often changes a share by 10 to 60% of itself, and typically moves a centre by 0.1 eV, or by 0.3 for an early metal's d and 0.7 for a metal's p."}, "notes": ["Our DFT code projects the states on free atoms' orbitals, made orthogonal by Löwdin's method, and our own script averages over energy, so counts and shares are approximate.", "A shell's centre is the mean energy of the middle 80% of its filled states, over all its element's atoms, and its marks are the means around their 10% and 90% points. Its count includes its share of the bonds, so a formally empty shell has one too.", "Energies are from the valence-band top, and states are counted down to −12 eV, or −17 for Hf 5d, Bi 6s and Bi 6p. A shell may have gaps between its marks, so its centre is a mean and needn't be a level. Weight in a distant band can pull a mark far out, and the centre too.", "The shares of the highest filled and the lowest empty state are means over any states that are degenerate with them. Those within 0.3 eV can differ, since a flatter band nearby can outweigh that state.", "The rest of the states lies in shells that aren't named, such as most elements' outer s, or in no orbital, as between the atoms. At the lowest empty state it is so large that the named shells are a poor description. Most metals' empty p shells aren't projected on, so their neighbours' counts and shares take in part of that weight.", "These states are calculated without spin–orbit coupling, which would split Bi 6p, Hf 5d and Ir 5d.", "The remaining notes are on the crystal's structure and ground state.", "r²SCAN puts the magnetic metals Cr, Fe and Co too low in energy beside many of their compounds, so one that has been made can seem unstable, most of all where that element is among its competing phases.", "Without spin–orbit coupling, the gap in r²SCAN of a compound of Pb, Bi or Po can be far wider than the real one, as it is in PbTe and Bi₂Te₃."], "caution": "The crystal's structure or ground state is in some doubt; see the notes after the results.", "structure": {"cell": {"a": 7.716, "b": 4.445, "c": 14.752, "beta": 99.87}, "sites": [["Hf", "1a", 0, 0, 0], ["Hf", "1a", 0.2455, 0, 0.7489], ["Hf", "1a", 0.4942, 0, 0.4927], ["Hf", "1a", 0.752, 0, 0.2505], ["Hf", "1b", 0.2485, 0.5, 0.2512], ["Hf", "1b", 0.4964, 0.5, 0.0004], ["Hf", "1b", 0.7483, 0.5, 0.7484], ["Hf", "1b", 0.9981, 0.5, 0.4925], ["Co", "1a", 0.0628, 0, 0.1884], ["Co", "1a", 0.3088, 0, 0.9377], ["Co", "1a", 0.8112, 0, 0.4326], ["Co", "1b", 0.3088, 0.5, 0.4322], ["Ir", "1a", 0.5583, 0, 0.6836], ["Ir", "1b", 0.0594, 0.5, 0.684], ["Ir", "1b", 0.5617, 0.5, 0.1876], ["Ir", "1b", 0.8113, 0.5, 0.9377], ["Bi", "1a", 0.1233, 0, 0.372], ["Bi", "1a", 0.3614, 0, 0.1215], ["Bi", "1a", 0.6107, 0, 0.8754], ["Bi", "1a", 0.869, 0, 0.6139], ["Bi", "1b", 0.1344, 0.5, 0.8771], ["Bi", "1b", 0.3693, 0.5, 0.6142], ["Bi", "1b", 0.6257, 0.5, 0.3785], ["Bi", "1b", 0.887, 0.5, 0.1294]], "relaxed_in": "r²SCAN", "starting_structure": "a calculated one from the Open Quantum Materials Database"}, "values": {"filled_shells": {"Hf 5d": {"electrons_per_atom": 3.0, "centre_eV": -2.33, "lower_mark_eV": -6.5, "upper_mark_eV": -0.6}, "Co 3d": {"electrons_per_atom": 8.1, "centre_eV": -1.39, "lower_mark_eV": -2.7, "upper_mark_eV": -0.7}, "Ir 5d": {"electrons_per_atom": 8.1, "centre_eV": -2.93, "lower_mark_eV": -4.6, "upper_mark_eV": -1.4}, "Bi 6s": {"electrons_per_atom": 1.6, "centre_eV": -11.77, "lower_mark_eV": -12.4, "upper_mark_eV": -8.6}, "Bi 6p": {"electrons_per_atom": 3.5, "centre_eV": -3.68, "lower_mark_eV": -5.8, "upper_mark_eV": -1.0}}, "shares_within_0.3_eV_of_the_valence_band_top_percent": {"Hf 5d": 67, "Bi 6p": 14, "Co 3d": 10, "Ir 5d": 4, "the rest": 6}, "shares_within_0.3_eV_of_the_conduction_band_bottom_percent": {"Bi 6s": 34, "Hf 5d": 15, "Co 3d": 7, "Bi 6p": 2, "Ir 5d": 2, "the rest": 39}, "shares_of_the_highest_filled_state_percent": {"Hf 5d": 78, "Bi 6p": 10, "Co 3d": 4, "Ir 5d": 2, "the rest": 6}, "shares_of_the_lowest_empty_state_percent": {"Bi 6s": 46, "Bi 6p": 2, "Co 3d": 1, "Hf 5d": 1, "the rest": 49}}, "ground_state": {"method": "r²SCAN", "program": "our DFT code", "energy_above_hull_meV_per_atom": 13, "magnetic_order": "none"}, "notes_on_the_results": {"notes": ["The remaining notes are on the crystal's structure and ground state.", "The ground state's band edges weren't searched for again with spin–orbit coupling, so its gap with that may be too wide."]}, "run_times": {"this_property": ["Our DFT code, r²SCAN single point with density of states (24 atoms, 84 k-points, 416-point k-mesh for the density of states): 3.7 min on 16 vCPUs (AMD EPYC)."]}}